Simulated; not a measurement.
{"formula": "Fe3Co4Ge2", "space_group": "P-3m1", "property": "magnetic ground state among collinear orders", "method": {"name": "r²SCAN", "program": "dft", "known_error": "On metals of V to Ni other than oxides and halides in our tests, it told rightly whether a magnet has a net moment or is an antiferromagnet in 82 of 96, made strong magnets' net moments 14% too large on average, and gave moments to 13 of 22 that have no magnetic order. Its competing phases and elements may have used one too. Put on one zero, their energies agreed within 0.13 meV per atom in nine of ten, but about one magnetic run in fifty ended in another state."}, "notes": ["The moments are spins alone, and a site's is that within a sphere whose radius is about 0.4 of its atom's shortest bond.", "A label such as Fe1 counts that element's sites, in the structure's order.", "Moments that are too large can reverse the polarisation's sign, as they do in iron.", "r²SCAN puts the magnetic metals Cr, Fe and Co too low in energy beside many of their compounds, so one that has been made can seem unstable, most of all where that element is among its competing phases.", "In our tests r²SCAN made most magnetic metals' net moments too large, a few by over half. A weak moment can be several times too large, and even a large one may not be real."], "caution": "Some of these results are doubtful; see the notes after them.", "structure": {"cell": {"a": 4.019, "c": 7.465}, "sites": [["Fe", "1a", 0, 0, 0], ["Fe", "2d", "1/3", "2/3", 0.4375], ["Co", "2c", 0, 0, 0.3322], ["Co", "2d", "1/3", "2/3", 0.1077], ["Ge", "2d", "1/3", "2/3", 0.7775]], "relaxed_in": "r²SCAN", "starting_structure": "a calculated one from the Alexandria database"}, "values": {"magnetic_order": "ferromagnetic", "kind_of_order_is_decided_in_this_method": true, "net_moment_μB_per_formula_unit": 14.5, "magnetisation_T": 1.62, "site_moments_μB": {"Fe1": 3.06, "Fe2": 2.87, "Co1": 1.67, "Co2": 1.49}, "spin_polarisation_at_fermi_level_percent": -41, "list_of_orders": [{"order": "parallel spins", "energy_meV_per_magnetic_atom": 0}, {"order": "spins opposed in none of the Co1–Fe2 pairs at 2.45 Å, none of the Co2–Fe2 pairs at 2.47 Å and all of the Fe2–Fe2 pairs at 2.50 Å", "energy_meV_per_magnetic_atom": 107}, {"order": "spins opposed in none of the Co1–Fe2 pairs at 2.45 Å, all of the Co2–Fe2 pairs at 2.47 Å and none of the Fe2–Fe2 pairs at 2.50 Å", "energy_meV_per_magnetic_atom": 154}, {"order": "spins opposed in all of the Co1–Fe2 pairs at 2.45 Å, all of the Co2–Fe2 pairs at 2.47 Å and none of the Fe2–Fe2 pairs at 2.50 Å (1.3 μB on Co)", "energy_meV_per_magnetic_atom": 216}]}, "ground_state": {"method": "r²SCAN", "program": "dft", "energy_above_hull_meV_per_atom": 33}, "notes_on_the_results": {"notes": ["By their coarse meshes of k-points, the list's energies can be several meV off.", "The polarisation is averaged over about 0.1 eV, and is negative since it favours the minority spin.", "This is the lowest state found from 35 collinear starts. The list's distances and energies, per Fe or Co atom, are from rougher runs with fewer k-points, on the structure relaxed from parallel spins. With the two compared states relaxed and with the full k-points, the best other state lies 104 meV per Fe or Co atom higher. The list leaves out further states, from +159 up."]}}